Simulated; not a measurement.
{"formula": "Y2CoMnO6", "space_group": "P2_1/c", "property": "lattice thermal conductivity", "of": {"temperature_K": 600}, "method": {"name": "the phonons' Boltzmann equation with three-phonon, four-phonon and isotope scattering but none by spins, and wave-like tunnelling between branches, on forces from r²SCAN+U", "program": "The DFT code, phono3py 4.13 and FourPhonon 1.3, with our own scripts for the force constants", "known_error": "In our test of r²SCAN near 300 K on 44 crystals that are bonded in three dimensions, it lay typically 13% above single crystals' measured values and 50% above polycrystals', and one in ten was off by a factor of 2. None of those was a metal or a magnet, or held hydrogen."}, "notes": ["The crystal is taken as perfectly ordered, and any mixing of its elements on one kind of site, as in a solid solution, would usually lower the conductivity, and greatly if their masses differ widely.", "The conductivity is a mean over directions, for the perfect lattice as it is at 0 K, whether or not that survives to this temperature.", "The force constants were fitted to the forces in 70 randomly displaced supercells, with Born charges found by perturbation theory with PBEsol+U, on the crystal as relaxed in that, with a U of 3.32 eV on Co and 3.9 eV on Mn.", "The forces are those of the ferromagnetic state that was calculated, at 0 K. Heat that the spins carry is left out, and so is their scattering of phonons. That scattering would lower the lattice's part, above all where the spins are disordered. In our test at 300 K, MnF₂, MnO and MnTe, and NiO and Fe₂O₃ with a U, came out at 0.7 to 1.4 times their measured conductivities, but Cr₂O₃ at 3.4 times.", "The strongest bonds set the cubic forces' share, which says little of a loosely held atom.", "The carriers' medians are weighted by the heat that each mode carries, and that of the free path needn't be the product of the other two. These medians follow whichever modes still carry the heat, so more scattering can raise them.", "Branches are counted from the lowest at each wavevector.", "The phonons' mesh has 315 wavevectors, and a listed mode's share of the heat is that of all its equivalent wavevectors together. The modes nearest Γ also stand for the longer waves that the mesh misses, so their shares, and those of the lowest frequencies, depend on the mesh.", "Tunnelling between branches is in the conductivity, and is left out of the shares of the heat and of the medians.", "The grains' walls are taken to scatter every phonon. The values by axis within one grain have the bulk crystal's tunnelling.", "The heat capacity and the diffusivity too are the vibrations' alone.", "Wavevectors q are in the reciprocal axes of the conventional cell.", "The remaining notes are on the crystal's structure and ground state.", "In our tests on oxides, the gap in r²SCAN with a U missed measured ones by 0.5 eV on average, and was about as often too wide as too narrow.", "r²SCAN+U can choose the wrong magnetic order, or give one to a crystal that really has none."], "values": {"conductivity_W_per_m_K": 3.4, "conductivity_by_axis_W_per_m_K": {"a": 3.3, "b": 3.3, "c": 3.4}, "principal_conductivities_W_per_m_K": [3.2, 3.3, 3.7], "isotopically_pure_conductivity_W_per_m_K": 3.4, "conductivity_in_100_nm_grains_W_per_m_K": 2.8, "conductivity_by_axis_within_one_100_nm_grain_W_per_m_K": {"a": 2.7, "b": 2.8, "c": 2.8}, "frequency_below_which_heat_is_carried_in_100_nm_grains_cm-1": {"50%": 85, "90%": 280}, "percent_of_heat_by_the_lowest_three_branches_in_100_nm_grains": 68, "lattice_thermal_diffusivity_mm2_per_s": 0.98, "isochoric_heat_capacity_MJ_per_m3_K": 3.52, "heat_carriers": {"median_free_path_nm": 20, "median_speed_km_per_s": 3.5, "median_lifetime_ps": 4.2, "percent_of_heat_capacity_that_carries_half_the_heat": 0.45}, "frequency_below_which_heat_is_carried_cm-1": {"50%": 72, "90%": 235}, "percent_of_heat_by_frequency_cm-1": {"0 to 50": 24, "50 to 100": 48, "100 to 150": 10, "150 to 200": 5, "200 to 250": 4, "250 to 300": 2, "300 to 350": 1, "350 to 400": 1, "400 to 450": 1, "over 450": 4}, "percent_of_heat_by_branch": {"1": 23, "2": 25, "3": 27, "4": 3, "5": 1, "6": 1, "7 to 60": 20}, "modes_that_carry_the_most_heat": [{"branch": 3, "at": "q = (1/9, 0, 0)", "equivalent_wavevectors": 2, "frequency_cm-1": 60, "speed_km_per_s": 6.8, "lifetime_ps": 13, "percent_of_heat": 4.6}, {"branch": 3, "at": "q = (1/9, 0, −1/5)", "equivalent_wavevectors": 2, "frequency_cm-1": 56, "speed_km_per_s": 6.7, "lifetime_ps": 12, "percent_of_heat": 3.9}, {"branch": 3, "at": "q = (0, 1/7, 0)", "equivalent_wavevectors": 2, "frequency_cm-1": 60, "speed_km_per_s": 6.8, "lifetime_ps": 9.0, "percent_of_heat": 3.5}, {"branch": 3, "at": "q = (0, 1/7, 1/5)", "equivalent_wavevectors": 4, "frequency_cm-1": 90, "speed_km_per_s": 6.7, "lifetime_ps": 4.8, "percent_of_heat": 2.9}, {"branch": 2, "at": "q = (0, 1/7, 0)", "equivalent_wavevectors": 2, "frequency_cm-1": 37, "speed_km_per_s": 4.3, "lifetime_ps": 16, "percent_of_heat": 2.6}, {"branch": 2, "at": "q = (0, 0, 1/5)", "equivalent_wavevectors": 2, "frequency_cm-1": 40, "speed_km_per_s": 4.4, "lifetime_ps": 16, "percent_of_heat": 2.4}, {"branch": 3, "at": "q = (1/9, 1/7, 0)", "equivalent_wavevectors": 4, "frequency_cm-1": 85, "speed_km_per_s": 6.5, "lifetime_ps": 4.1, "percent_of_heat": 2.4}, {"branch": 3, "at": "q = (0, 0, 1/5)", "equivalent_wavevectors": 2, "frequency_cm-1": 62, "speed_km_per_s": 6.7, "lifetime_ps": 6.8, "percent_of_heat": 2.4}], "heat_capacity_weighted_anharmonic_linewidth_percent_of_frequency": 3.9, "cubic_forces_at_classical_thermal_displacements_percent_of_harmonic": 20, "four_phonon_percent_of_heat_carrying_phonons_scattering": 10, "tunnelling_percent_of_conductivity": 20}, "structure": {"cell": {"a": 5.243, "b": 5.578, "c": 9.137, "beta": 124.7}, "sites": [["Y", "4e", 0.2294, 0.0718, 0.749], ["Co", "2a", 0, 0, 0], ["Mn", "2d", 0.5, 0, 0.5], ["O", "4e", 0.1517, 0.186, 0.4481], ["O", "4e", 0.2616, 0.7095, 0.4417], ["O", "4e", 0.3679, 0.0377, 0.2592]], "relaxed_in": "r²SCAN+U (U = 2.3 eV on Co and 1.7 eV on Mn)", "starting_structure": "a calculated one from the Materials Project"}, "ground_state": {"method": "r²SCAN+U", "program": "dft", "energy_above_hull_meV_per_atom": 0, "magnetic_order": "ferromagnetic"}, "notes_on_the_results": {"notes": ["The direction of the lowest principal value lies 23° from a.", "The conductivity would be 10% higher without four-phonon scattering, and unchanged in the relaxation-time approximation.", "Our own correction for the longest sound waves, which phono3py's mesh samples poorly, gives 15% of the conductivity.", "Tunnelling isn't calculated again for the mean values without four-phonon scattering, with one isotope of each element and in grains, but is held at 0.68 W/(m K).", "By the fitted force constants, the lowest optical mode at Γ is 105 cm⁻¹, with 70% of its kinetic energy on Y and 17% on O; and the lowest mode of the waves that double the cell, at q = (0, 0, 1/2), is 78 cm⁻¹, moving the atoms mostly along a, with 51% of its kinetic energy on Y, 23% on O, 13% on Co and 12% on Mn.", "A separate calculation of its harmonic spectrum, by frozen waves, found no imaginary mode at its own wavevectors."]}, "run_times": {"this_property": ["Drawing of randomly displaced supercells: 2 s on 4 vCPUs (AMD EPYC).", "r²SCAN+U single point, 74 runs (spin-polarised): from 41 s (60 atoms, 12 k-points) to 22 min (100 atoms, 18 k-points) on 16 vCPUs (AMD EPYC), summing to 2.7 h.", "PBEsol+U single point, 4 runs (20 atoms, spin-polarised): from 11 s (24 k-points, light settings) to 24 s (48 k-points) on 4 vCPUs (AMD EPYC), summing to 64 s.", "PBEsol+U single point (20 atoms, 200 k-points, spin-polarised): 19 s on 16 vCPUs (AMD EPYC).", "PBEsol+U search for the lowest filling of the orbitals, 2 runs (20 atoms, 12 k-points, spin-polarised, light settings): 15 to 93 s each on 4 vCPUs (AMD EPYC).", "PBEsol+U relaxation (20 atoms, 48 k-points, spin-polarised, 6 steps): 16 s on 16 vCPUs (AMD EPYC).", "PBEsol+U single point with band energies, 4 runs (20 atoms, 200 k-points, spin-polarised): from 18 s (bands at 17 k-points) to 30 s (bands at 95 k-points) on 16 vCPUs (AMD EPYC), summing to 99 s.", "PBEsol+U DFPT permittivity and Born charges with their ground state (20 atoms, 96 k-points, 800-point k-mesh for the field's response in a reduced basis, spin-polarised): 5.7 min on 32 vCPUs (AMD EPYC).", "phono3py and FourPhonon, phonon Boltzmann transport with three-phonon scattering and randomly sampled four-phonon processes, after a fit of force constants to given forces (20 atoms, 315 three-phonon q-points): 5.7 min on 16 vCPUs (AMD EPYC).", "Together these used 48 vCPU-hours."]}}